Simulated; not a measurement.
{"formula": "Cu2MgSnSe4", "space_group": "I-4", "property": "point defect", "of": {"defect": "F on Se's site"}, "method": {"name": "HSE06 supercell at one k-point, with the atoms held where r²SCAN left them after a search in PBEsol, and corrected for its size", "program": "VASP 6.6.1, with our DFT code for the band gap and the permittivities, our DFT code for the step to the valence-band top, and pydefect 0.10.1 for the correction", "known_error": "Twenty donors' levels were 0.13 eV from measured ones on average, but the eight deeper than 0.1 eV were 0.3 off and the worst 1.2. Any check of this hybrid's levels against measurement, here or in the notes, used r²SCAN's step from the supercell's highest filled level to the valence-band top. None was repeated with the hybrid's own step, which is used here. That step is calculated in our DFT code, and is taken to be the same in VASP."}, "notes": ["Only the nearest neighbours are listed, so longer bonds may be left out.", "The remaining notes are on the crystal's structure and ground state.", "r²SCAN puts Cu's and Ag's filled d levels too high, so such a compound's gap is typically 0.6 to 1.1 eV too narrow, and can close."], "caution": "Some of these results are doubtful; see the notes after them.", "structure": {"cell": {"a": 5.754, "c": 11.597}, "sites": [["Cu", "2a", 0, 0, 0], ["Cu", "2c", 0, 0.5, 0.25], ["Mg", "2b", 0, 0, 0.5], ["Sn", "2d", 0, 0.5, 0.75], ["Se", "8g", 0.2267, 0.25, 0.1239]], "relaxed_in": "r²SCAN", "starting_structure": "a calculated one from the Open Quantum Materials Database"}, "values": {"host_band_gap_eV": 0.97, "stable_charges": [1, -1], "further_charges_may_be_stable": true, "transition_levels": [{"charges": "+1/-1", "above_valence_band_eV": 0.7, "below_conduction_band_eV": 0.27}]}, "ground_state": {"method": "r²SCAN", "program": "our DFT code", "energy_above_hull_meV_per_atom": 21, "magnetic_order": "none"}, "notes_on_the_results": {"notes": ["Charges from +1 to −1 were calculated, in a supercell of 48 atoms whose images lie 10.8 Å apart. There, at one mean-value k-point, away from Γ, VASP relaxed eleven defect structures with PBEsol, and then, with r²SCAN, the best at each charge that the defect held. A relaxation stops, often at its first step in the second functional, once it is predicted to gain under 4 meV more in the first or 8 meV in the second, and that gain is counted. One that runs out of steps may have up to 50 meV left. The size correction (after Kumagai and Oba) uses a static permittivity of 12.0 to 12.1 by axis, from our DFT code's perturbation theory with r²SCAN. That functional gives this crystal a direct gap of only 0.27 eV, so the permittivity is a rough one, from a coarse k-mesh that avoids the points of high symmetry.", "VASP then ran HSE06 on three of the defect's structures and on the perfect cell, with the atoms held. Those are the states that were stable in r²SCAN or might become so, and the hybrid hasn't tested any other charge. The valence-band top is the perfect cell's highest level, moved by HSE06's own step from its k-point to the true top, and the gap of 1.0 eV is HSE06's by our DFT code. These values leave out spin–orbit coupling, which narrows the ground state's gap by 0.03 eV. The step from the perfect cell's highest filled level to the valence-band top is 0.28 eV, by two HSE06 runs in our DFT code on r²SCAN's structures: the perfect supercell at its one k-point, and the crystal's own cell on a k-mesh. Having only one k-point shifts that level, usually downwards through the exact exchange, and counting the step from it cancels that error.", "As the Fermi level rises through the gap, the defect's charge goes from +1 to −1. (+1/−1) lies 0.70 eV above the valence-band top and 0.27 eV below the conduction-band bottom. It takes more than one electron at once, but there the charge 0 lies 0.10 eV higher, so near that a negative U isn't shown.", "Counting from the valence-band top, the study from r²SCAN's energies, in the same gap, has (+1/−1) at 0.69 eV.", "At a charge of +1, it has 1 Mg at 1.93 Å and 1 Sn at 2.14 Å, where Se had 2 Cu at 2.42 Å, 1 Mg at 2.57 Å and 1 Sn at 2.58 Å (of which 2 Cu are now 3.61 to 3.77 Å away), and lies 1.0 Å off the site. At a charge of −1, it has 1 Mg at 1.84 Å and 1 Cu at 2.18 Å, where Se had 2 Cu at 2.42 Å, 1 Mg at 2.57 Å and 1 Sn at 2.58 Å (of which 1 Cu is now 3.69 Å away and 1 Sn is now 2.94 Å away), and lies 1.0 Å off the site.", "Not every starting structure settled in the search for a distortion that traps an electron at a charge of +1, so a lower state at a charge of 0 may have been missed."]}, "run_times": {"this_property": ["Our DFT code, r²SCAN single point (8 atoms, 4×4×4 k-mesh): 11 s on 4 vCPUs (AMD EPYC).", "Our DFT code, HSE06 single point with band energies, 2 runs (8 atoms, 75 k-points): 57 s (bands at 1 k-point) and 78 s (bands at 3 k-points) on 16 vCPUs (AMD EPYC).", "Our DFT code, HSE06 single point (8 atoms, 75 k-points): 39 s on 16 vCPUs (AMD EPYC).", "Our DFT code, r²SCAN single point with band energies (8 atoms, 5×5×5 k-mesh, bands at 4 k-points): 13 s on 4 vCPUs (AMD EPYC).", "Our DFT code, r²SCAN DFPT permittivity and Born charges with their ground state (8 atoms, 4×4×4 k-mesh): 3.1 min on 16 vCPUs (AMD EPYC).", "Our DFT code, r²SCAN DFPT Γ-point phonons with their ground state (8 atoms, 4×4×4 k-mesh): 12 min on 16 vCPUs (AMD EPYC).", "pydefect, finite-size charge corrections, 18 runs: 2 to 3 s each on 4 vCPUs, summing to 43 s.", "Our DFT code, HSE06 single point of the perfect supercell for the step to the valence-band top (48 atoms, 1 k-point): 17 s on 16 vCPUs (Intel Xeon).", "Our DFT code, HSE06 single point with band edges for the step to the valence-band top (8 atoms, 125 k-points): 35 s on 16 vCPUs (Intel Xeon).", "Its runs, timed or not, include those on the perfect crystal, and the semilocal search for the defect's structures."]}}